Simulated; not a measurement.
{"formula": "SrY8", "space_group": "Fmmm", "property": "orbital make-up of the electronic states", "method": {"name": "r²SCAN, with Löwdin's projections of the states", "program": "our DFT code", "known_error": "In our tests on 61 crystals, our DFT code and VASP agreed within 0.05 eV on a centre and 1 point on a share nine times in ten, but another choice of orbitals often changes a share by 10 to 60% of itself, and typically moves a centre by 0.1 eV, or by 0.3 for an early metal's d and 0.7 for a metal's p."}, "notes": ["Our DFT code projects the states on free atoms' orbitals, made orthogonal by Löwdin's method, and our own script averages over energy, so counts and shares are approximate.", "A shell's centre is the mean energy of the middle 80% of its filled states, over all its element's atoms, and its marks are the means around their 10% and 90% points. Its count includes its share of the bonds, so a formally empty shell has one too.", "Energies are from the Fermi level, and states are counted down to −17 eV. A shell may have gaps between its marks, so its centre is a mean and needn't be a level. Weight in a distant band can pull a mark far out, and the centre too.", "Densities of states are of both spins, and are converged to about 5%, except beside narrow peaks and in dips. Those at the Fermi level are averaged over about 0.1 eV, so beside a steep edge they take in its tail.", "The rest of the states lies in shells that aren't named, such as most elements' outer s, or in no orbital, as between the atoms. Most metals' empty p shells aren't projected on, so their neighbours' counts and shares take in part of that weight.", "The empty d shell of Sr is projected on for the shares, and not for the counts.", "The d shells of Sr and Y are wide enough to take in part of the neighbours' states, so their weight in the filled states and at the Fermi level can be too high.", "The remaining notes are on the crystal's structure and ground state.", "r²SCAN can give a metal moments that are too large, or that the real one lacks, and can choose the wrong order."], "values": {"filled_shells": {"Y 4d": {"electrons_per_atom": 2.1, "centre_eV": -0.91, "lower_mark_eV": -1.9, "upper_mark_eV": -0.2}}, "states_at_the_fermi_level_per_eV_per_atom": 1.06, "mean_states_per_eV_per_atom_in_ranges_from_the_fermi_level": {"−1.5 to 0 eV": 1.18, "−0.3 to 0 eV": 1.03, "0 to 0.3 eV": 1.07, "0 to 1.5 eV": 1.58}, "shares_at_the_fermi_level_percent": {"Y 4d": 79, "Sr 4d": 8, "the rest": 13}, "states_at_the_fermi_level_per_eV_per_atom_of_its_element": {"Sr 4d": 0.72, "Y 4d": 0.95}}, "structure": {"cell": {"a": 5.299, "b": 14.756, "c": 16.218}, "sites": [["Sr", "4a", 0, 0, 0], ["Y", "8h", 0, 0.3254, 0], ["Y", "8i", 0, 0, 0.3242], ["Y", "16m", 0, 0.1719, 0.1688]], "relaxed_in": "r²SCAN", "starting_structure": "a calculated one from the Alexandria database"}, "ground_state": {"method": "r²SCAN", "program": "our DFT code", "energy_above_hull_meV_per_atom": 115, "magnetic_order": "ferromagnetic"}, "notes_on_the_results": {"notes": ["Within 1.5 eV of the Fermi level the density of states, per eV and atom and averaged over about 0.1 eV, is highest (2.12) at +0.95 eV. Within 1.5 eV of the Fermi level it is lowest (0.86) at −1.45 eV.", "The remaining notes are on the crystal's structure and ground state.", "The crystal's relaxation began in space group I4/mmm with 9 atoms in the primitive cell, and didn't keep that symmetry."]}, "run_times": {"this_property": ["Our DFT code, r²SCAN single point with density of states, 2 runs (9 atoms, 8×8×8 k-mesh, 14×14×14 k-mesh for the density of states, spin-polarised): 2.2 to 2.4 min each on 16 vCPUs (AMD EPYC).", "Of these, the runs added for the analysis of the shells (methods run: r²SCAN) used 35 vCPU-minutes.", "Of these, the runs added for the analysis of the Fermi level (methods run: r²SCAN) used 38 vCPU-minutes.", "A calculation may also rest on runs that weren't added for it."]}}